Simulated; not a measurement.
{"formula": "PtSiP", "space_group": "Pbca", "property": "spin–orbit splittings at the band edges", "method": {"name": "r²SCAN with spin–orbit coupling", "program": "dft", "known_error": "In our tests on 11 semiconductors with no atom heavier than tellurium, r²SCAN's split-off energies were typically 5% under the measured ones (in Carrier and Wei, arXiv:cond-mat/0403409), while its gaps are usually too narrow, and its spin splittings have had only one test against measurement (Sakano et al., arXiv:1205.3005)."}, "notes": ["The bands, and so the gap, were made self-consistent with spin–orbit coupling, with no atom moved.", "The crystal has an inversion, which with time reversal keeps every level twofold, so no band's spins are split."], "caution": "The crystal's structure or ground state is in some doubt; see the notes after the results.", "values": {"r²SCAN_gap_without_the_coupling_eV": 0.23, "r²SCAN_gap_with_the_coupling_eV": 0.25, "valence_top_at": "Γ", "conduction_bottom_at": "Γ", "valence_spin_splitting_meV": 0, "valence_spin_splitting_coefficient_α_eV_Å": 0, "conduction_spin_splitting_meV": 0, "conduction_spin_splitting_coefficient_α_eV_Å": 0}, "structure": {"cell": {"a": 5.968, "b": 5.974, "c": 10.747}, "sites": [["Pt", "8c", 0.0041, 0.1173, 0.1173], ["Si", "8c", 0.1308, 0.2421, 0.4183], ["P", "8c", 0.1142, 0.5017, 0.1722]], "relaxed_in": "r²SCAN", "starting_structure": "a guess, made by putting other elements into another crystal's structure, and relaxing or resizing it with learned potentials"}, "ground_state": {"method": "r²SCAN", "program": "dft", "energy_above_hull_meV_per_atom": 35, "magnetic_order": "none"}, "notes_on_the_results": {"notes": ["Without the coupling, neither edge is a threefold level that lies clear of the other bands, so no split-off energy is given.", "The remaining notes are on the crystal's structure and ground state.", "In r²SCAN, a gap as narrow as this crystal's is often half the real one, or less."]}, "run_times": {"this_property": ["r²SCAN+SOC single point with band energies (24 atoms, 48 k-points, with a search for the band edges over many further k-points): 20 s on 16 vCPUs (Intel Xeon)."]}}